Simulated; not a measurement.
{"formula": "Pb3Bi(PO4)3", "space_group": "Cc", "property": "formation and cohesive energy", "units": {"formation energy": "eV per atom", "cohesive energy": "eV per atom"}, "notes": ["These energies are for 0 K, without zero-point motion, and without spin–orbit coupling unless their method names it.", "The starting structure is a calculated one from the Materials Project, with 38 atoms in the primitive cell.", "The real crystal is cubic, with Pb and Bi mixed on one site. This is an ordered model of it.", "A method without structure_from relaxed the crystal itself. Its time sums all of its runs on this crystal, with any search of magnetic orders. A method with structure_from starts from that ground state, whose runs its time leaves out, and so does one with relaxed_again_from, which then relaxes the crystal by its own method. Runs on elements and free atoms, which many crystals share, are mostly left out too. Machines differ, so like runs' times can differ severalfold. K-points are counted before symmetry."], "calculated": {"the local density approximation": [{"method": "LDA", "program": "our DFT code", "notes": ["Its PAW files were made for PBE, and in tests two programs' LDA formation energies typically differed by 0.01 eV per atom, and by 0.02 in oxides."], "values": {"formation energy": -2.188}, "vCPU_hours": 0.8, "longest_run": "Our DFT code, LDA single point (38 atoms, 3×3×3 k-mesh, spin-polarised): 38 s on 16 vCPUs (Intel Xeon)"}], "GGAs": [{"method": "BLYP", "program": "our DFT code", "values": {"formation energy": -1.934}, "vCPU_hours": 1.1, "longest_run": "Our DFT code, BLYP single point with band energies (38 atoms, 3×3×3 k-mesh, bands at 45 k-points): 57 s on 16 vCPUs (Intel Xeon)"}, {"method": "PBE", "program": "VASP 6.6.1", "values": {"formation energy": -1.904}}, {"method": "PBE", "program": "our DFT code", "values": {"formation energy": -1.9}, "vCPU_hours": 1.3, "longest_run": "Our DFT code, PBE single point with band energies (38 atoms, 3×3×3 k-mesh, bands at 63 k-points): 1.8 min on 16 vCPUs (AMD EPYC)"}, {"method": "PBEsol", "program": "our DFT code", "values": {"formation energy": -1.959}, "vCPU_hours": 0.73, "longest_run": "Our DFT code, PBEsol single point with band energies (38 atoms, 3×3×3 k-mesh, bands at 49 k-points): 50 s on 16 vCPUs (Intel Xeon)"}, {"method": "PBEsol", "program": "VASP 6.6.1", "values": {"formation energy": -1.964}}, {"method": "revPBE", "program": "our DFT code", "values": {"formation energy": -1.773}, "vCPU_hours": 1.1, "longest_run": "Our DFT code, revPBE single point with band energies (38 atoms, 3×3×3 k-mesh, bands at 45 k-points): 59 s on 16 vCPUs (Intel Xeon)"}, {"method": "RPBE", "program": "our DFT code", "values": {"formation energy": -1.773}, "vCPU_hours": 1.4, "longest_run": "Our DFT code, RPBE single point with band energies (38 atoms, 3×3×3 k-mesh, bands at 61 k-points): 89 s on 16 vCPUs (Intel Xeon)"}], "GGAs with dispersion forces": [{"method": "BEEF-vdW", "program": "VASP 6.6.1", "values": {"formation energy": -1.931}}, {"method": "optB86b-vdW", "program": "VASP 6.6.1", "values": {"formation energy": -2.011}}, {"method": "optB88-vdW", "program": "VASP 6.6.1", "values": {"formation energy": -2.056}}, {"method": "PBE+D3", "program": "our DFT code", "values": {"formation energy": -1.944}, "vCPU_hours": 1.1, "longest_run": "Our DFT code, PBE+D3 single point with band energies (38 atoms, 3×3×3 k-mesh, bands at 49 k-points): 90 s on 16 vCPUs (AMD EPYC)"}, {"method": "rev-vdW-DF2", "program": "VASP 6.6.1", "values": {"formation energy": -2.0}}, {"method": "revPBE+D3", "program": "our DFT code", "caution": "Some of these results are doubtful; see the notes after them.", "values": {"formation energy": -1.861}, "vCPU_hours": 1.2, "longest_run": "Our DFT code, revPBE+D3 single point with band energies (38 atoms, 3×3×3 k-mesh, bands at 52 k-points): 72 s on 16 vCPUs (Intel Xeon)", "notes_on_the_results": {"notes": ["Its relaxation moved far from the starting structure, so its bonding may differ from the real crystal's."]}}, {"method": "rVV10", "program": "VASP 6.6.1", "values": {"formation energy": -2.008}}, {"method": "vdW-DF-cx", "program": "VASP 6.6.1", "values": {"formation energy": -1.963}}, {"method": "vdW-DF2", "program": "VASP 6.6.1", "values": {"formation energy": -2.037}}, {"method": "vdW-DF3-opt2", "program": "VASP 6.6.1", "values": {"formation energy": -2.029}}], "meta-GGAs": [{"method": "LAK", "program": "VASP 6.6.1", "values": {"formation energy": -2.149}}, {"method": "MS2", "program": "VASP 6.6.1", "values": {"formation energy": -1.921}}, {"method": "revTPSS", "program": "VASP 6.6.1", "notes": ["In our tests this functional took one or more elements, which it isn't run on, to energies that seem too low by over 0.1 eV per atom. A compound could do the same."], "values": {"formation energy": -1.905}}, {"method": "r²SCAN", "program": "our DFT code", "values": {"formation energy": -2.077, "cohesive energy": 4.97}, "vCPU_hours": 1.5, "longest_run": "Our DFT code, r²SCAN single point with band energies (38 atoms, 3×3×3 k-mesh, bands at 53 k-points): 96 s on 16 vCPUs (Intel Xeon)"}, {"method": "r²SCAN", "program": "VASP 6.6.1", "values": {"formation energy": -2.078, "cohesive energy": 4.95}}, {"method": "r²SCAN", "program": "ABINIT 10.8.3", "notes": ["With this program's PAW files, the formation energies of some oxides, nitrides and fluorides lay 0.04 to 0.07 eV per atom from another program's in tests."], "values": {"formation energy": -2.051}}, {"method": "r²SCAN+D3", "program": "our DFT code", "values": {"formation energy": -2.102}, "vCPU_hours": 1.0, "longest_run": "Our DFT code, r²SCAN+D3 single point with band energies (38 atoms, 3×3×3 k-mesh, bands at 49 k-points): 83 s on 16 vCPUs (Intel Xeon)"}, {"method": "r²SCAN+D4", "program": "our DFT code", "values": {"formation energy": -2.115}, "vCPU_hours": 0.97, "longest_run": "Our DFT code, r²SCAN+D4 single point (38 atoms, 3×3×3 k-mesh, spin-polarised): 53 s on 16 vCPUs (Intel Xeon)"}, {"method": "r²SCAN+rVV10", "program": "our DFT code", "values": {"formation energy": -2.116, "cohesive energy": 5.1}, "vCPU_hours": 1.1, "longest_run": "Our DFT code, r²SCAN+rVV10 single point with band energies (38 atoms, 3×3×3 k-mesh, bands at 49 k-points): 59 s on 16 vCPUs (Intel Xeon)"}, {"method": "SCAN", "program": "VASP 6.6.1", "values": {"formation energy": -2.037}}, {"method": "r²SCAN+rVV10, corrected for spin–orbit coupling", "program": "our DFT code", "structure_from": "r²SCAN+rVV10", "spin_orbit_shift_from": {"formation energy": "r²SCAN+rVV10+SOC in our DFT code"}, "values": {"formation energy": -2.032}, "vCPU_hours": 0.42, "longest_run": "Our DFT code, r²SCAN+rVV10+SOC single point with band energies (38 atoms, 16 k-points, bands at 14 k-points): 94 s on 16 vCPUs (Intel Xeon)"}, {"method": "r²SCAN, corrected for spin–orbit coupling", "program": "our DFT code", "structure_from": "r²SCAN", "spin_orbit_shift_from": {"formation energy": "r²SCAN+SOC in our DFT code"}, "values": {"formation energy": -1.993}, "vCPU_hours": 0.22, "longest_run": "Our DFT code, r²SCAN+SOC single point with band energies (38 atoms, 16 k-points, bands at 13 k-points): 50 s on 16 vCPUs (AMD EPYC)"}], "hybrid functionals": [{"method": "B3LYP", "program": "our DFT code", "values": {"formation energy": -2.041}, "vCPU_hours": 2.7, "longest_run": "Our DFT code, B3LYP relaxation (38 atoms, 8 k-points, 7 steps): 3.0 min on 16 vCPUs (Intel Xeon)"}, {"method": "HSE06", "program": "our DFT code", "values": {"formation energy": -1.96}, "vCPU_hours": 3.4, "longest_run": "Our DFT code, HSE06 relaxation (38 atoms, 8 k-points, 6 steps): 4.3 min on 16 vCPUs (AMD EPYC)"}, {"method": "HSE06", "program": "VASP 6.6.1", "values": {"formation energy": -1.97}}, {"method": "HSE06+D3", "program": "our DFT code", "values": {"formation energy": -1.99}, "vCPU_hours": 2.1, "longest_run": "Our DFT code, HSE06 single point with band energies (38 atoms, 16 k-points, bands at 3 k-points): 2.0 min on 16 vCPUs (AMD EPYC)"}, {"method": "HSEsol", "program": "our DFT code", "values": {"formation energy": -2.015}, "vCPU_hours": 7.1, "longest_run": "Our DFT code, HSEsol relaxation (38 atoms, 8 k-points, 8 steps): 19 min on 16 vCPUs (AMD EPYC)"}, {"method": "PBE0", "program": "our DFT code", "values": {"formation energy": -1.974}, "vCPU_hours": 2.4, "longest_run": "Our DFT code, PBE0 relaxation (38 atoms, 8 k-points, 7 steps): 3.0 min on 16 vCPUs (Intel Xeon)"}, {"method": "r²SCAN0", "program": "our DFT code", "values": {"formation energy": -2.094}, "vCPU_hours": 3.0, "longest_run": "Our DFT code, r²SCAN0 relaxation (38 atoms, 8 k-points, 8 steps): 5.3 min on 16 vCPUs (AMD EPYC)"}, {"method": "r²SCANh", "program": "our DFT code", "values": {"formation energy": -2.084}, "vCPU_hours": 2.1, "longest_run": "Our DFT code, r²SCANh relaxation (38 atoms, 8 k-points, 7 steps): 2.5 min on 16 vCPUs (Intel Xeon)"}, {"method": "HSE06, corrected for spin–orbit coupling", "program": "our DFT code", "structure_from": "HSE06", "spin_orbit_shift_from": {"formation energy": "r²SCAN+SOC in our DFT code"}, "values": {"formation energy": -1.876}, "vCPU_hours": 4.0, "longest_run": "Our DFT code, HSE06+SOC single point with band energies (38 atoms, 8 k-points, bands at 4 k-points): 7.0 min on 32 vCPUs (AMD EPYC)"}]}, "without_a_value": [{"methods": ["AM05 in VASP"], "why": "It ran, and gave no value of this that we count. Its report says: Elemental O couldn't be calculated in AM05, so there is no formation energy."}, {"methods": ["r²SCAN-L in VASP"], "why": "Our set-up doesn't run it."}, {"methods": ["OFR2 in VASP"], "why": "Our set-up doesn't run it."}], "notes_on_the_results": {"notes_on_several_methods": [{"methods": "all", "note": "Its formation energy is from fcc Pb (space group Fm-3m), rhombohedral Bi (space group R-3m), black P (space group Cmce; measured enthalpies usually start from red P or else from white P, which lies higher) and O₂ molecules."}]}}